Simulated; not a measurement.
{"formula": "C18H32Cl2CoN12O4", "space_group": "P-1", "property": "relaxed structure and formation energy", "method": {"name": "r²SCAN+rVV10", "program": "dft", "known_error": "On molecular and organic crystals with hydrogen in our tests, none with a Hubbard U, it put 14 formation energies 0.1 eV per atom below their measured enthalpies, and made volumes 5% too small, on average. Its competing phases and elements may have used any of our builds. Put on one zero, their energies agreed within 0.13 meV per atom in nine of ten, but about one magnetic run in fifty ended in another state."}, "notes": ["The hull is built from a list of measured and predicted phases of these elements, in the same method. Most of those were relaxed by a learned potential and then loosely by DFT, which in a few left the potential's cell as it was.", "In our tests the cohesive energies of 22 transition metals missed by 0.4 eV per atom on average, and a compound carries its elements' errors in proportion.", "The formation energy leaves out zero-point energy, which matters with so much hydrogen, and in our tests those of compounds rich in N–H bonds lay 0.06 to 0.19 eV per atom below their measured enthalpies.", "The cohesive energy is relative to free atoms, and not to free molecules.", "An organic compound can lie far above the hull and still keep, since its bonds change only over high barriers.", "The groups are judged by their atoms' distances, and leave out bonds to metals.", "A label such as C1 counts that element's sites, in the structure's order.", "Our list of phases has no other structure of this formula, so none was compared.", "Without a U, the gap in r²SCAN+rVV10 of a compound with moments on an open d shell can be several times too narrow.", "r²SCAN+rVV10 can choose the wrong magnetic order, or give one to a crystal that really has none."], "caution": "Some of these results are doubtful; see the notes after them.", "structure": {"cell": {"a": 8.672, "b": 8.264, "c": 10.424, "alpha": 80.69, "beta": 85.55, "gamma": 64.52}, "sites": [["Co", "1a", 0, 0, 0], ["C", "2i", 0.0468, 0.458, 0.7695], ["C", "2i", 0.0838, 0.33, 0.8777], ["C", "2i", 0.1299, 0.6712, 0.2146], ["C", "2i", 0.2021, 0.0728, 0.1964], ["C", "2i", 0.2354, 0.9282, 0.754], ["C", "2i", 0.2726, 0.6701, 0.8647], ["C", "2i", 0.3852, 0.8638, 0.0929], ["C", "2i", 0.3855, 0.6339, 0.7624], ["C", "2i", 0.47, 0.8736, 0.1947], ["O", "2i", 0.015, 0.819, 0.5371], ["O", "2i", 0.3438, 0.6219, 0.4494], ["N", "2i", 0.027, 0.7509, 0.1135], ["N", "2i", 0.0887, 0.5452, 0.2874], ["N", "2i", 0.179, 0.8545, 0.8586], ["N", "2i", 0.2169, 0.9882, 0.0954], ["N", "2i", 0.352, 1.0072, 0.2587], ["N", "2i", 0.3594, 0.7993, 0.6936], ["H", "2i", 0.0894, 0.1909, 0.4825], ["H", "2i", 0.087, 0.1808, 0.2254], ["H", "2i", 0.1055, 0.5457, 0.7271], ["H", "2i", 0.154, 0.4603, 0.3673], ["H", "2i", -0.0224, 0.928, 0.5764], ["H", "2i", 0.1825, 0.2885, 0.9486], ["H", "2i", 0.2318, 0.7011, 0.2401], ["H", "2i", 0.1925, 0.0707, 0.7197], ["H", "2i", 0.2294, 0.6886, 0.4828], ["H", "2i", 0.2519, 0.5777, 0.9421], ["H", "2i", 0.3711, 0.0491, 0.3407], ["H", "2i", 0.3783, 0.4986, 0.4921], ["H", "2i", 0.4007, 0.2013, 0.7714], ["H", "2i", 0.4326, 0.7755, 0.0194], ["H", "2i", 0.4252, 0.8194, 0.612], ["H", "2i", 0.4776, 0.5095, 0.7311], ["Cl", "2i", 0.315, 0.2213, 0.5056]], "relaxed_in": "r²SCAN+rVV10", "before_relaxation": {"source": "a measured one from the Crystallography Open Database", "space_group": "P-1", "cell": {"a": 8.783, "b": 9.064, "c": 10.575, "alpha": 75.16, "beta": 83.11, "gamma": 61.85}, "sites": [["Co", "1a", 0, 0, 0], ["C", "2i", 0.0461, 0.46, 0.8061], ["C", "2i", 0.0888, 0.3155, 0.9001], ["C", "2i", 0.0997, 0.6663, 0.2212], ["C", "2i", 0.1799, 0.0277, 0.2247], ["C", "2i", 0.2612, 0.9175, 0.77], ["C", "2i", 0.2864, 0.6789, 0.8878], ["C", "2i", 0.3775, 0.8683, 0.1115], ["C", "2i", 0.4038, 0.6422, 0.7915], ["C", "2i", 0.4568, 0.8747, 0.21], ["O", "2i", 0.039, 0.8257, 0.5242], ["O", "2i", 0.3341, 0.5436, 0.489], ["N", "2i", 0.0033, 0.7652, 0.1172], ["N", "2i", 0.0731, 0.5298, 0.2698], ["N", "2i", 0.1962, 0.8533, 0.874], ["N", "2i", 0.202, 0.9644, 0.1216], ["N", "2i", 0.3305, 0.9766, 0.2801], ["N", "2i", 0.3865, 0.7945, 0.7169], ["H", "2i", 0.0471, 0.0762, 0.4777], ["H", "2i", 0.0694, 0.1017, 0.2557], ["H", "2i", 0.0907, 0.5408, 0.7959], ["H", "2i", 0.1243, 0.4459, 0.3408], ["H", "2i", 0.1282, 0.7943, 0.5684], ["H", "2i", 0.1715, 0.2743, 0.9685], ["H", "2i", 0.179, 0.6899, 0.2573], ["H", "2i", 0.2227, 0.0384, 0.7361], ["H", "2i", 0.243, 0.6154, 0.4451], ["H", "2i", 0.2688, 0.5955, 0.9563], ["H", "2i", 0.3456, 0.0037, 0.3522], ["H", "2i", 0.3742, 0.4368, 0.4936], ["H", "2i", 0.4213, 0.1814, 0.7736], ["H", "2i", 0.4344, 0.8068, 0.0442], ["H", "2i", 0.4485, 0.8105, 0.6453], ["H", "2i", 0.4829, 0.53, 0.7779], ["Cl", "2i", 0.3023, 0.2066, 0.4958]]}}, "values": {"formation_energy_eV_per_atom": -0.285, "energy_above_hull_meV_per_atom": 159, "cohesive_energy_eV_per_atom": 4.49, "band_gap_eV": 1.75, "gap_is_direct": true, "least_direct_gap_eV": 1.75, "density_g_per_cm3": 1.52, "volume_Å3_per_atom": 9.64, "magnetic_order": "ferromagnetic", "kind_of_order_is_decided_in_this_method": false, "net_moment_μB_per_formula_unit": 3.0, "covalent_groups_of_non_metals_per_formula_unit": {"C3H4N2": 6, "H2O": 4}, "dimensions_of_bonding": 0, "is_polar": false, "nearest_neighbours_Å": {"O–H": 0.97, "N–H": 1.02, "C–H": 1.08, "C–N": 1.32, "H–Cl": 2.11, "Co–N": 2.13}, "neighbours": {"Co": "6 N (2 at 2.13 and 4 at 2.15 Å) [CoN₆ octahedron, angles 87 to 93°]", "C1, C2, C6, C7, C8 and C9": "1 H at 1.08 Å, 1 C at 1.37 Å and 1 N at 1.37 to 1.38 Å (C–C–N 106 to 110°)", "C3, C4 and C5": "1 H at 1.08 Å and 2 N at 1.32 to 1.35 Å (N–C–N 111°)", "O1 and O2": "2 H at 0.97 to 0.98 Å (105 to 106° apart)", "N1, N3 and N4": "2 C at 1.32 to 1.38 Å (106° apart) and 1 Co at 2.13 to 2.15 Å", "N2, N5 and N6": "1 H at 1.02 Å and 2 C at 1.35 to 1.37 Å (C–N–C 108°)", "H1": "1 O at 0.98 Å, facing 1 Cl at 2.11 Å (O–H···Cl 175°)", "H2, H3, H6, H7, H8, H10, H13, H14 and H16": "1 C at 1.08 Å", "H4": "1 N at 1.02 Å, facing 1 Cl at 2.22 Å (N–H···Cl 165°)", "H5": "1 O at 0.97 Å, facing 1 O at 2.25 Å (O–H···O 121°)", "H9": "1 O at 0.97 Å, facing 1 O at 1.80 Å (O–H···O 177°)", "H11 and H15": "1 N at 1.02 Å, facing 1 Cl at 2.30 to 2.40 Å (N–H···Cl 152 to 159°)", "H12": "1 O at 0.97 Å, facing 1 Cl at 2.56 Å (O–H···Cl 143°)", "Cl": "1 H at 2.11 Å"}, "lowest_mixture_of_other_formulas": [{"formula": "NH4CH2O2N", "space_group": "Ibam", "share_of_atoms": 0.319, "formation_energy_eV_per_atom": -0.731, "structure_is_from": "the Materials Project"}, {"formula": "C", "share_of_atoms": 0.21}, {"formula": "NH3", "space_group": "P2_13", "share_of_atoms": 0.174, "formation_energy_eV_per_atom": -0.365, "structure_is_from": "the Materials Project"}, {"formula": "NH4Cl", "space_group": "P-43m", "share_of_atoms": 0.174, "formation_energy_eV_per_atom": -0.706, "structure_is_from": "the Materials Project"}, {"formula": "C3H6N6", "space_group": "P2_1/c", "share_of_atoms": 0.109, "formation_energy_eV_per_atom": -0.23}, {"formula": "Co", "share_of_atoms": 0.015}], "energy_above_that_mixture_meV_per_atom": 159}, "measured": ["The calculation began from the structure of COD 2202902 (Acta Crystallographica E, 2003, doi:10.1107/S1600536803024747)."], "notes_on_the_results": {"notes": ["DFT reaches this structure both by itself and after a learned potential has taken the relaxation's first steps. No distortion of lower symmetry was looked for, except any that an order of spins or orbitals brings, so the crystal may be unstable against one.", "The crystal's relaxation moved far from the starting structure.", "Its volume ends 7% smaller and its cell's b ends 9% shorter than in the measured structure from which it began. The calculation leaves out thermal and zero-point expansion.", "The strongest bonds, judged by their lengths, form separate CoC₁₈N₁₂H₂₄ and H₂O groups and single Cl atoms, and the shortest contact between those is O–H at 1.80 Å. That joins two of one kind of part, and not parts of different kinds. Between atoms other than H it is O–O at 2.75 Å.", "The formation energy is relative to ferromagnetic fcc Co (lower in r²SCAN+rVV10 than its usual form), graphite, O₂ molecules, N₂ molecules, H₂ molecules and Cl₂ molecules.", "The magnetic order is undecided, since the lowest states are too close to rank with confidence. The spins lie 8.3 Å or more apart and hardly couple, so they would be paramagnetic at all but the lowest temperatures.", "With one of its ions in another spin state, the crystal lies about as low, and the real one may be in that state.", "The band gap is direct, at the zone-boundary point k = (0, 0.5, 0). Both edges of the gap belong to the minority spin. The valence bands are as high at the zone-boundary point k = (0, 0.5, 0.5), to within 0.01 eV. The conduction bands are as low at the zone-boundary point k = (0.5, 0.5, 0), to within 0.01 eV. Here k is in the reciprocal axes of the conventional cell."]}, "run_times": {"relaxation_and_ground_state": ["The learned potential PET-OMat, first guess at the structure, which DFT may not use (69 atoms): 35 s on 4 vCPUs (Intel Xeon).", "r²SCAN+rVV10 single point, 24 runs: from 5 s (69 atoms, 12 k-points, light settings) to 2.8 min (69 atoms, 60 k-points, spin-polarised) on 16 vCPUs, summing to 13 min.", "r²SCAN+rVV10 relaxation, 11 runs (spin-polarised): from 12 s (69 atoms, 18 k-points, 2 steps) to 2.5 min (69 atoms, 18 k-points, 13 steps) on 16 vCPUs, summing to 11 min.", "r²SCAN+rVV10 single point with band energies, 2 runs (69 atoms, 60 k-points, spin-polarised): 47 s (bands at 82 k-points) and 94 s (bands at 67 k-points) on 16 vCPUs.", "Together these used 7.2 vCPU-hours."]}}